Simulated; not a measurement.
{"formula": "CaCuSF", "space_group": "P4/nmm", "property": "point defect", "of": {"defect": "Cl on S's site"}, "method": {"name": "DD-RSH-CAM supercell at one k-point, with the atoms held where r²SCAN left them after a search in PBEsol, and corrected for its size", "program": "VASP 6.6.1, with our DFT code for the band gap and the permittivities, and pydefect 0.10.1 for the correction", "known_error": "Seventeen donors' levels were 0.19 eV from measured ones on average, but the six deeper than 0.1 eV were 0.4 off and the worst 1.7."}, "notes": ["Charges from +1 to −1 were calculated, in a supercell of 64 atoms whose images lie 10.7 Å apart. There, at one mean-value k-point, away from Γ, VASP relaxed eleven defect structures with PBEsol, and then, with r²SCAN, the best at each charge that the defect held. A relaxation stops, often at its first step in the second functional, once it is predicted to gain under 4 meV more in the first or 8 meV in the second, and that gain is counted. One that runs out of steps may have up to 50 meV left. The size correction (after Kumagai and Oba) uses a static permittivity of 12.2 to 14.8 by axis.", "Only the nearest neighbours are listed, so longer bonds may be left out.", "The remaining notes are on the crystal's structure and ground state.", "r²SCAN puts Cu's and Ag's filled d levels too high, so such a compound's gap is typically 0.6 to 1.1 eV too narrow, and can close."], "caution": "Some of these results are doubtful; see the notes after them.", "structure": {"origin_choice": 2, "cell": {"a": 3.784, "c": 8.382}, "sites": [["Ca", "2c", 0.25, 0.25, 0.3402], ["Cu", "2a", 0.75, 0.25, 0], ["S", "2c", 0.25, 0.25, 0.8247], ["F", "2b", 0.75, 0.25, 0.5]], "relaxed_in": "r²SCAN", "starting_structure": "a calculated one, made by putting other elements into a structure from the Materials Project or the Crystallography Open Database and relaxing it with the learned potential PET-OMat"}, "values": {"host_band_gap_eV": 3.82, "stable_charges": null, "transition_levels": [{"charges": "+1/-1", "above_valence_band_eV": null, "below_conduction_band_eV": null}]}, "ground_state": {"method": "r²SCAN", "program": "our DFT code", "energy_above_hull_meV_per_atom": 3, "magnetic_order": "none"}, "notes_on_the_results": {"notes": ["VASP then ran DD-RSH-CAM on two of the defect's structures and on the perfect cell, with the atoms held. Those are the states that were stable in r²SCAN or might become so, and the hybrid hasn't tested any other charge. The valence-band top is the perfect cell's highest level, moved by r²SCAN's step from its k-point to the true top, and the gap of 3.8 eV is DD-RSH-CAM's by our DFT code. DD-RSH-CAM's share of exact exchange falls from 100% at short range to 20% at long range, which is the inverse of the crystal's electronic permittivity, and is half way between at 0.3 Å. In our tests DD-RSH-CAM gives Cu₂O its measured gap, but makes those of CuCl, CuBr and CuI 0.5 to 0.8 eV too wide.", "As the Fermi level rises through the gap, the defect's charge seems to go from +1 to −1. (+1/−1) isn't settled: at a charge of 0, the search for a trapped electron found only one that has at most a quarter of its orbital on any one atom, and whose depth this method can't give. Whatever that state's energy, the charges +1 and −1 cross 2.88 eV above the valence-band top and 0.94 eV below the conduction-band bottom, so the donor level is at least that deep. The charge of −1 may not be stable at all, since the state at a charge of 0 may lie lower.", "Counting from the valence-band top, the study from r²SCAN's energies, in HSE06's gap of 2.9 eV, has (+1/−1) unsettled at 2.20 eV.", "At a charge of +1, it has 4 Cu at 2.80 to 2.84 Å, 4 Ca at 3.00 Å and 4 F at 3.20 Å, where S had 4 Cu at 2.40 Å, 4 Ca at 3.01 Å and 4 F at 3.31 Å. At a charge of −1, it has 5 Ca at 2.73 to 3.18 Å, 4 F at 2.78 Å and 4 Cu at 3.05 to 3.10 Å, where S had 4 Cu at 2.40 Å and 4 Ca at 3.01 Å, and lies 0.9 Å off the site."]}, "run_times": {"this_property": ["Our DFT code, r²SCAN DFPT permittivity and Born charges with their ground state (8 atoms, 128 k-points, further k-points of its own for the field's response): 44 s on 4 vCPUs (AMD EPYC).", "Our DFT code, RPA@r²SCAN dielectric matrix at one q-point with its ground state (8 atoms, 4 k-points, 1,077 empty bands, 150 eV screening cutoff): 12 s on 16 vCPUs (AMD EPYC).", "Our DFT code, DD-RSH-CAM single point (8 atoms, 72 k-points): 24 s on 16 vCPUs (AMD EPYC).", "Our DFT code, r²SCAN single point (8 atoms, 72 k-points): 7 s on 4 vCPUs (AMD EPYC).", "Our DFT code, HSE06 single point (8 atoms, 72 k-points): 14 s on 16 vCPUs (AMD EPYC).", "Our DFT code, r²SCAN single point with band energies (8 atoms, 144 k-points, bands at 4 k-points): 9 s on 4 vCPUs (AMD EPYC).", "Our DFT code, r²SCAN DFPT Γ-point phonons, permittivity and Born charges with their ground state (8 atoms, 128 k-points, further k-points of its own for the field's response): 27 s on 16 vCPUs (AMD EPYC).", "pydefect, finite-size charge corrections, 16 runs: 1 to 3 s each on 4 vCPUs (AMD EPYC), summing to 31 s.", "Its runs, timed or not, include those on the perfect crystal, and the semilocal search for the defect's structures."]}}